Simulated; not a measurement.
{"subject": "Segregation of P to the coincidence interface of Ir(111) with Si-terminated 3C-SiC(111)", "series": ["Guests at the coincidence interface of Ir(111) with Si-terminated 3C-SiC(111), in which the guest changes", "P at the interfaces of Ir (fcc), in which the other material or the faces that meet changes"], "method": "Plane-wave PAW r²SCAN, at a cutoff of 570 eV, with no spin–orbit coupling, zero-point energy or entropy. The periodic cell has 144 sites and one guest for every 0.77 nm² of the interface, 9.4 Å from its images. Its size is fixed, and its second interface, whose atoms are held, is 13.2 Å away across the Ir. The learned potential PET-MAD proposed forms at the interface from 49 starts. r²SCAN relaxed 6 of those forms, mostly the likeliest to be lowest. The perfect crystal, in a cell of 108 sites, was searched likewise. The starts had the guest both on sites and in holes, and an atom that it replaces goes to the perfect crystal. A guest beside a vacancy wasn't tried, and a large one may lie lower there. Nor was it tried on the sites of the SiC or inside that, where it may lie lower. Relaxations ran to 0.015 eV/Å, looser than the program's default, on 6 k-points with a Gaussian smearing of 0.25 eV. Each energy is a single point on 31 k-points, at a smearing of 0.15 eV, with a search for lower electronic states, extrapolated to no smearing. In those the program solves a few k-points and interpolates to the rest, which isn't its default, and the search's trials take a coarser mesh. The other cells' meshes are about as dense. The other methods are such single points on r²SCAN's lowest structures, scaled to their own volume of Ir: PBEsol (390 eV, lengths × 0.9959) and RPBE (390 eV, lengths × 1.011). Neighbours are an element's atoms up to 1.25 times as far as its nearest. A segregation energy is a form's energy less that of the guest's lowest form in the perfect crystal, so a negative one means that the interface binds it. Whether the guest would dissolve or precipitate isn't tested.", "known_errors": "In our tests on 6 cases at interfaces, twice the area moved the lowest segregation energy by 0.04 eV on average (8% of the mean size, and at most 0.11 eV), and the change in the work of separation by 0.07 eV on average (8% of the mean size, and at most 0.18 eV). Harder searches on other potentials found a form over 0.05 eV lower, in the bulk or at the interface, in none of 20 random cases, and on the faces in 4 of 20. None of those tests had a compound wire or SiO2. ", "lab_check": "Too few measurements could be compared to pass or fail our segregation energies at interfaces. Against the only one, a loosely measured enthalpy at Al's interface with Al₂O₃, r²SCAN bound the guest too weakly, by 57% of the measured size.", "clean_interface": {"method": "r²SCAN", "surface_cells_of_wire_and_partner": [4, 3], "angle_between_their_shortest_lattice_vectors_deg": 30.0, "wire_strain_percent": 0, "partner_principal_strains_percent": [1.9, 1.9], "wire_thickness_A": 13.2, "partner_thickness_A": 10.3, "wire_atoms_in_a_full_layer": 12, "wire_atoms_added_at_the_interface": 0, "wires_outer_layers": [{"atoms": 12, "spacing_from_the_partners_first_layer_A": 2.29}], "pairs_across_the_interface": {"Ir-C": {"shortest_A": 2.82}, "Ir-Si": {"shortest_A": 2.41, "within_3.02_A": {"pairs_per_nm2": 23.4, "mean_A": 2.69}}}, "work_of_separation_J_m2": 4.42, "work_of_parting_one_layer_within_the_wire_J_m2": 4.22, "found_by": "learned potentials' searches over translations and the number of the wire's atoms, with the lowest forms relaxed in r²SCAN. The orientation and termination were chosen, and the interface was kept sharp."}, "in_the_perfect_crystal": [{"form": "in place of Ir", "r²SCAN": {"site_without_the_guest": {"neighbours": "12 Ir at a mean 2.72 Å", "Voronoi_volume_A3": 14.2}, "guest_off_that_site_A": 0.43, "guest_to_neighbours_A": {"Ir": [2.42, 2.43, 2.44, 2.45, 2.72, 2.74, 2.75, 2.76]}, "guest_Voronoi_volume_A3": 14.0, "largest_move_of_the_host_A": 0.03, "guest_Bader_charge_e": 0.17, "guest_Hirshfeld_moment_muB": 0.0}, "PBEsol": {"guest_Hirshfeld_moment_muB": 0.0}, "RPBE": {"guest_Hirshfeld_moment_muB": 0.0}}, {"form": "interstitial", "r²SCAN": {"nearest_site_of_the_clean_cell_A": 1.92, "guest_to_neighbours_A": {"Ir": [2.18, 2.18, 2.18, 2.18, 2.18, 2.18]}, "guest_Voronoi_volume_A3": 10.3, "largest_move_of_the_host_A": 0.26, "guest_Bader_charge_e": 0.82, "guest_Hirshfeld_moment_muB": 0.0, "above_the_lowest_eV": 1.87}}], "at_the_interface": [{"form": "in place of Ir, 1.1 Å from the plane (the roomiest site)", "such_places_per_nm2": 3.91, "r²SCAN": {"site_without_the_guest": {"neighbours": "9 Ir at a mean 2.71 Å, 1 C at a mean 2.82 Å and 3 Si at a mean 2.97 Å", "Voronoi_volume_A3": 14.8}, "guest_off_that_site_A": 0.33, "guest_to_neighbours_A": {"Ir": [2.43, 2.43, 2.43, 2.49, 2.49, 2.49, 2.89, 2.89, 2.9], "C": [3.23], "Si": [3.26, 3.27, 3.27]}, "guest_Voronoi_volume_A3": 14.1, "largest_move_of_the_host_A": 0.27, "guest_Bader_charge_e": 0.18, "guest_Hirshfeld_moment_muB": 0.0, "segregation_energy_eV": -1.48}, "PBEsol": {"guest_Hirshfeld_moment_muB": 0.0}, "RPBE": {"guest_Hirshfeld_moment_muB": 0.0}}, {"form": "in place of Ir, 1.1 Å from the plane", "such_places_per_nm2": 11.72, "r²SCAN": {"site_without_the_guest": {"neighbours": "1 Si at a mean 2.41 Å and 9 Ir at a mean 2.72 Å", "Voronoi_volume_A3": 14.8}, "guest_off_that_site_A": 0.4, "guest_to_neighbours_A": {"Ir": [2.37, 2.41, 2.46, 2.5, 2.53, 2.59, 2.74, 2.88], "Si": [2.99, 3.45, 3.49]}, "guest_Voronoi_volume_A3": 14.1, "largest_move_of_the_host_A": 0.68, "guest_Bader_charge_e": 0.13, "guest_Hirshfeld_moment_muB": 0.0, "segregation_energy_eV": -0.87}}, {"form": "in place of Ir, 2.7 Å from the plane (the tightest site)", "such_places_per_nm2": 11.72, "r²SCAN": {"site_without_the_guest": {"neighbours": "12 Ir at a mean 2.71 Å", "Voronoi_volume_A3": 14.2}, "guest_off_that_site_A": 0.75, "guest_to_neighbours_A": {"Ir": [2.28, 2.35, 2.39, 2.44, 2.46, 2.75]}, "guest_Voronoi_volume_A3": 14.1, "largest_move_of_the_host_A": 0.37, "guest_Bader_charge_e": 0.25, "guest_Hirshfeld_moment_muB": 0.0, "segregation_energy_eV": -0.58}}, {"form": "in place of Ir, 2.8 Å from the plane", "such_places_per_nm2": 3.91, "r²SCAN": {"site_without_the_guest": {"neighbours": "12 Ir at a mean 2.72 Å", "Voronoi_volume_A3": 14.2}, "guest_off_that_site_A": 0.62, "guest_to_neighbours_A": {"Ir": [2.32, 2.35, 2.38, 2.64, 2.66, 2.67, 2.86, 2.89, 2.89]}, "guest_Voronoi_volume_A3": 14.2, "largest_move_of_the_host_A": 0.14, "guest_Bader_charge_e": 0.22, "guest_Hirshfeld_moment_muB": 0.0, "segregation_energy_eV": -0.44}}, {"form": "interstitial, 2.1 Å from the plane", "such_places_per_nm2": 3.91, "r²SCAN": {"nearest_site_of_the_clean_cell_A": 1.84, "guest_to_neighbours_A": {"Ir": [2.18, 2.19, 2.19, 2.22, 2.22, 2.23]}, "guest_Voronoi_volume_A3": 10.7, "largest_move_of_the_host_A": 0.38, "guest_Bader_charge_e": 0.71, "guest_Hirshfeld_moment_muB": 0.0, "segregation_energy_eV": 0.23}}, {"form": "interstitial, 2.0 Å from the plane", "such_places_per_nm2": 11.72, "r²SCAN": {"nearest_site_of_the_clean_cell_A": 1.45, "guest_to_neighbours_A": {"Ir": [2.15, 2.16, 2.19, 2.21, 2.28, 2.47]}, "guest_Voronoi_volume_A3": 11.1, "largest_move_of_the_host_A": 0.86, "guest_Bader_charge_e": 0.59, "guest_Hirshfeld_moment_muB": 0.0, "segregation_energy_eV": 0.42}}], "lowest_form": {"segregation_energy_eV": {"r²SCAN": -1.48, "PBEsol": -1.15, "RPBE": -1.28}, "agreement": "The methods agree on the sign. In r²SCAN, PBEsol and RPBE the interface binds the guest. They span 0.33 eV, or 22% of the largest."}, "cohesion": {"method": "The cell is parted between its two materials by 13 Å of vacuum, with a dipole correction, and relaxed. The change in the work of separation is the guest's energy on the faces less that in its lowest form at the interface (Rice and Wang's measure), so a positive one strengthens it and a negative one embrittles it. This is ideal brittle parting, with no plasticity, and it matters only as far as the guest gathers there. r²SCAN relaxed 5 of the potential's forms on the faces. The two materials stay joined at the cell's second interface.", "lab_check": "This sort missed its lab check, of the sign of a guest's effect on adhesion. With the guest in the lowest form that counted on either face, r²SCAN (in some cases r²SCAN+rVV10) had the right sign in 12 of 13 cases where it lowers a measured adhesion, and in 6 of 11 where it raises one (3 of 11 before we found values on oxides' faces unsound, and stopped counting them). With the guest kept on the wire's face those were 9 of 13 and 9 of 11. Most of the measurements are loose, and a bare face can be far more reactive than a real one.", "doubts": ["Some of these results are doubtful; see the notes after them."], "with_the_guest_on_the_face_of_the_wire": {"form": "added, 1.7 Å beyond the outermost plane of the face of Ir", "r²SCAN": {"guest_to_neighbours_A": {"Ir": [2.29, 2.29, 2.29]}, "largest_move_of_the_host_A": 0.11, "guest_Bader_charge_e": 0.22, "guest_Hirshfeld_moment_muB": 0.0, "change_in_work_function_eV": -0.08, "segregation_energy_eV": -3.61}, "PBEsol": {"guest_Hirshfeld_moment_muB": 0.0}, "RPBE": {"guest_Hirshfeld_moment_muB": 0.0}, "change_in_work_of_separation_eV_per_guest": {"r²SCAN": -2.13, "PBEsol": -2.21, "RPBE": -2.06}}, "with_the_guest_on_the_face_of_the_other_material": {"form": "added, 1.7 Å beyond the outermost plane of the face of SiC", "r²SCAN": {"guest_to_neighbours_A": {"Si": [2.38, 2.38, 2.38], "C": [3.05, 3.05, 3.05]}, "largest_move_of_the_host_A": 0.16, "guest_Bader_charge_e": -1.06, "guest_Hirshfeld_moment_muB": 0.04, "change_in_work_function_eV": 0.07, "segregation_energy_eV": -3.19}, "PBEsol": {"guest_Hirshfeld_moment_muB": 0.06}, "RPBE": {"guest_Hirshfeld_moment_muB": 0.05}}, "notes_on_the_results": {"doubts": ["In r²SCAN, PBEsol and RPBE, on the faces, the cell without the guest is magnetic, and the guest can change its moments.", "The clean Ir parts more easily within itself, so this isn't where the joint would break, and its own atoms may also gain by staying on the other face."]}}, "structure": {"about": "The lowest form at the interface, relaxed in r²SCAN, in Å, from the guest outwards. The interface is normal to z.", "cell": [[8.156, 4.709, 0.0], [-8.156, 4.709, 0.0], [0.0, 0.0, 23.485]], "atoms": "P 0.00 0.00 0.00; Ir 2.40 -0.02 0.37; Ir -1.22 -2.07 0.36; Ir -1.18 2.09 0.36; Ir 1.35 0.81 -1.93; Ir 0.02 -1.58 -1.93; Ir -1.38 0.77 -1.93; Ir 1.44 2.49 0.34; Ir 1.43 -2.49 0.34; Ir -2.88 0.00 0.34; C 0.00 0.00 3.23; Si 1.86 0.00 2.68; Si -0.93 -1.61 2.68; Si -0.93 1.61 2.68; Ir 2.72 -1.56 -1.89; Ir -0.01 3.14 -1.89; Ir -2.72 -1.57 -1.89; Ir 0.00 1.58 -4.12; Ir 1.36 -0.79 -4.12; Ir -1.37 -0.78 -4.12; Si 1.77 3.08 2.64; Si 1.78 -3.08 2.65; Si -3.56 0.00 2.64; Ir 4.06 0.76 -1.86; Ir -1.37 -3.90 -1.86; Ir -2.69 3.14 -1.86; C 2.72 1.57 3.34; C 0.00 -3.14 3.34; C -2.72 1.57 3.34; C 2.72 -1.57 3.35; Ir -4.10 0.81 -1.90; C 0.00 3.14 3.35; C -2.72 -1.57 3.35; Ir 4.11 -2.27 0.34; Ir 4.13 2.28 0.34; Si 0.00 0.00 5.15; Ir 2.73 1.58 -4.11; Ir 0.00 -3.16 -4.11; Ir -2.74 1.58 -4.11; Ir 5.44 0.00 0.32; Ir -5.44 0.00 0.27; Si 4.49 -1.64 2.63; Si 4.49 1.64 2.63; Ir 4.07 -0.77 -4.10; Ir -2.71 -3.14 -4.10; Ir 1.35 3.92 -4.12; Ir 2.72 -3.14 -4.12; Ir -4.08 -0.78 -4.12; Ir -5.41 -1.57 -1.90; Si 2.72 1.57 5.20; Si 0.00 -3.14 5.20; Si -2.72 1.57 5.20; C 0.90 1.56 5.80; C 0.90 -1.57 5.80; Si 2.72 -1.57 5.21; C -1.81 0.00 5.80; Si 0.00 3.14 5.21; Si -2.72 -1.57 5.21; C 5.43 0.00 3.15; C -5.44 0.00 3.18; Ir 0.00 0.00 -6.30; C 3.63 0.00 5.79; C -1.82 3.15 5.79; C -1.82 -3.15 5.79; Ir 1.35 2.35 -6.34; Ir 2.72 -0.01 -6.34; Ir 1.36 -2.35 -6.34; Ir -1.37 -2.36 -6.34; Ir -2.72 -0.01 -6.34; Ir -1.36 2.36 -6.34; Ir -6.81 0.75 -1.90; Si 5.43 0.00 5.14; Si -5.44 0.00 5.14; C -4.54 1.56 5.80; C -4.54 -1.56 5.80; Si 7.33 0.00 2.63; Ir 4.07 2.36 -6.33; Ir -4.08 2.35 -6.33; Si 0.90 1.56 7.68; Si 0.90 -1.57 7.68; Si -1.81 0.00 7.68; Ir 6.79 -0.79 -4.10; Ir 8.06 -0.01 0.34; Ir 5.43 0.00 -6.30; Ir -5.44 0.00 -6.30; C 1.81 -0.01 8.30; C -0.90 1.57 8.30; C -0.92 -1.56 8.30; Si 3.63 0.00 7.68; Si -1.82 3.14 7.68; Si -1.82 -3.15 7.68; Ir -1.35 0.78 -8.52; Ir -0.01 -1.56 -8.52; Ir 1.35 0.77 -8.53; C 1.80 3.15 8.30; C 1.82 -3.14 8.30; C -3.63 -0.01 8.30; Si -4.54 1.56 7.68; Si -4.54 -1.57 7.68; Ir 2.72 -1.57 -8.58; Ir 0.00 3.14 -8.58; Ir -2.73 -1.57 -8.58; C -7.24 0.00 5.80; Ir 4.09 0.78 -8.52; Ir -4.09 0.78 -8.53; C 4.52 -1.56 8.29; C 4.54 1.57 8.29; Ir 5.43 -1.56 -8.52; Ir -5.45 -1.56 -8.53; Ir 8.15 0.00 -6.33; Si 1.82 0.01 10.19; Si -0.92 1.57 10.19; Si -0.90 -1.58 10.19; Si -7.25 0.00 7.68; Si 1.82 3.13 10.19; Si 1.80 -3.14 10.19; Si -3.62 0.01 10.19; C 0.00 0.00 10.82; Ir 1.38 -0.78 -10.73; Ir -0.02 1.58 -10.73; Ir -1.37 -0.80 -10.73; Ir 6.79 0.77 -8.53; Ir -6.79 0.78 -8.52; C 7.24 -0.01 8.29; Ir 2.72 1.57 -10.69; Ir 0.00 -3.14 -10.69; Ir -2.72 1.57 -10.69; C 2.72 1.57 10.70; C 0.00 -3.14 10.70; C -2.72 1.57 10.70; C 2.72 -1.57 10.79; C 0.00 3.14 10.79; C -2.72 -1.57 10.79; Si 4.51 1.57 10.19; Si 4.54 -1.58 10.19; Ir 2.70 -3.13 -10.73; Ir 1.35 3.91 -10.73; Ir -4.06 -0.78 -10.73; Ir 4.07 -0.80 -10.73; Ir -1.34 3.93 -10.73; Ir -2.73 -3.13 -10.73; C 5.43 0.00 10.82; C -5.44 0.00 10.82; Si 7.25 0.01 10.19"}, "run_times": ["relaxations with the learned potential PET-MAD, which propose the guest's sites, 3 runs (108 to 144 atoms): 138 to 279 s each on 16 vCPUs (AMD EPYC).", "r²SCAN relaxation, 13 runs (108 to 145 atoms): 135 to 1,181 s each on 8 vCPUs (AMD EPYC, Intel Xeon).", "r²SCAN single point, with a search for lower electronic states, in the DFT code, 7 runs (108 to 145 atoms): 302 to 1,934 s each on 16 vCPUs (AMD EPYC, Intel Xeon).", "r²SCAN single point, with a search for lower electronic states, in the DFT code, 4 runs (108 to 144 atoms): 38 to 105 s each on one H200.", "PBEsol stresses of the perfect crystal, for its lattice, in the DFT code (1 atoms): 5 s on 16 vCPUs (AMD EPYC).", "PBEsol single point, with a search for lower electronic states, in the DFT code (108 atoms): 114 s on 16 vCPUs (Intel Xeon).", "PBEsol single point, with a search for lower electronic states, in the DFT code, 3 runs (108 to 144 atoms): 19 to 70 s each on one H200.", "RPBE stresses of the perfect crystal, for its lattice, in the DFT code (1 atoms): 5 s on 16 vCPUs (AMD EPYC).", "RPBE single point, with a search for lower electronic states, in the DFT code (108 atoms): 124 s on 16 vCPUs (Intel Xeon).", "RPBE single point, with a search for lower electronic states, in the DFT code, 3 runs (108 to 144 atoms): 21 to 59 s each on one H200.", "PBEsol single point, with a search for lower electronic states, in the DFT code, 4 runs (144 to 145 atoms): 21 to 86 s each on one H100.", "RPBE single point, with a search for lower electronic states, in the DFT code, 4 runs (144 to 145 atoms): 21 to 74 s each on one H100.", "r²SCAN relaxation (144 atoms): 884 s on 16 vCPUs (AMD EPYC).", "r²SCAN relaxation, 6 runs (144 to 145 atoms): 27 to 46 s each on one H100.", "r²SCAN single point, with a search for lower electronic states, in the DFT code, 4 runs (144 to 145 atoms): 119 to 140 s each on one H100."]}